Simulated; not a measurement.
{"formula": "SrSc(PO4)2", "space_group": "C2/m", "property": "orbital make-up of the electronic states", "method": {"name": "r²SCAN, with Löwdin's projections of the states", "program": "our DFT code", "known_error": "In our tests on 61 crystals, our DFT code and VASP agreed within 0.05 eV on a centre and 1 point on a share nine times in ten, but another choice of orbitals often changes a share by 10 to 60% of itself, and typically moves a centre by 0.1 eV, or by 0.3 for an early metal's d and 0.7 for a metal's p."}, "notes": ["Our DFT code projects the states on free atoms' orbitals, made orthogonal by Löwdin's method, and our own script averages over energy, so counts and shares are approximate.", "A shell's centre is the mean energy of the middle 80% of its filled states, over all its element's atoms, and its marks are the means around their 10% and 90% points. Its count includes its share of the bonds, so a formally empty shell has one too.", "What a shell has below the lowest energy that is counted, as in the 2s bands of N, O and F, is left out, so its count can be short.", "Energies are from the valence-band top, and states are counted down to −12 eV. A shell may have gaps between its marks, so its centre is a mean and needn't be a level. Weight in a distant band can pull a mark far out, and the centre too.", "The shares of the highest filled and the lowest empty state are means over any states that are degenerate with them. Those within 0.3 eV can differ, since a flatter band nearby can outweigh that state.", "The rest of the states lies in shells that aren't named, such as most elements' outer s, or in no orbital, as between the atoms. Most metals' empty p shells aren't projected on, so their neighbours' counts and shares take in part of that weight.", "The empty d shell of Sr is projected on for the shares, and not for the counts.", "The d shells of Sr and Sc are wide enough to take in part of the neighbours' states, so their weight in the filled states can be too high.", "The remaining notes are on the crystal's structure and ground state.", "Where the moments lie on non-metals, the gap in r²SCAN can be far narrower than a hybrid functional's.", "r²SCAN can choose the wrong magnetic order, or give one to a crystal that really has none."], "caution": "The crystal's structure or ground state is in some doubt; see the notes after the results.", "structure": {"cell": {"a": 9.138, "b": 5.258, "c": 6.921, "beta": 95.52}, "sites": [["Sr", "2a", 0, 0, 0], ["Sc", "2c", 0, 0, 0.5], ["P", "4i", 0.3428, 0, 0.7553], ["O", "4i", 0.1751, 0, 0.7205], ["O", "4i", 0.3744, 0, 0.9829], ["O", "8j", 0.0914, 0.2592, 0.3222]], "relaxed_in": "r²SCAN", "starting_structure": "a calculated one from the Alexandria database"}, "values": {"filled_shells": {"Sc 3d": {"electrons_per_atom": 1.1, "centre_eV": -3.76, "lower_mark_eV": -6.9, "upper_mark_eV": -1.2}, "P 3p": {"electrons_per_atom": 1.0, "centre_eV": -4.98, "lower_mark_eV": -5.8, "upper_mark_eV": -2.8}, "O 2p": {"electrons_per_atom": 5.0, "centre_eV": -2.76, "lower_mark_eV": -6.0, "upper_mark_eV": -0.6}}, "shares_within_0.3_eV_of_the_valence_band_top_percent": {"O 2p": 99, "the rest": 1}, "shares_within_0.3_eV_of_the_conduction_band_bottom_percent": {"O 2p": 93, "Sc 3d": 1, "P 3p": 1, "Sr 4d": 1, "the rest": 3}, "shares_of_the_highest_filled_state_percent": {"O 2p": 99, "the rest": 1}, "shares_of_the_lowest_empty_state_percent": {"O 2p": 91, "Sc 3d": 3, "P 3p": 2, "the rest": 4}, "other_spins_edge_below_the_valence_band_top_eV": 0.04, "other_spins_edge_above_the_conduction_band_bottom_eV": 4.05, "top_and_bottom_have_opposite_spins": false}, "ground_state": {"method": "r²SCAN", "program": "our DFT code", "energy_above_hull_meV_per_atom": 105, "magnetic_order": "ferromagnetic", "kind_of_order_is_decided_in_this_method": false}, "notes_on_the_results": {"notes": ["The remaining notes are on the crystal's structure and ground state.", "The crystal's relaxation began in space group P-3m1 with 12 atoms in the primitive cell, and didn't keep that symmetry.", "The magnetic order is undecided, since the lowest states are too close to rank with confidence.", "The gap depends on the order: in r²SCAN and on the same k-points, another state, with opposed spins and no net moment, has a gap that is 0.18 eV wider."]}, "run_times": {"this_property": ["Our DFT code, r²SCAN single point with density of states, 2 runs (24 atoms, 7×7×7 k-mesh, 12×12×12 k-mesh for the density of states, spin-polarised): 6.0 to 8.5 min each on 16 vCPUs.", "Of these, the runs added for the analysis of the shells (methods run: r²SCAN) used 2.3 vCPU-hours.", "Of these, the runs added for the analysis of the band edges (methods run: r²SCAN) used 95 vCPU-minutes.", "A calculation may also rest on runs that weren't added for it."]}}